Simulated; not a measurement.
{"property": "formation energy and charge levels of a defect in a 2D semiconductor or insulator", "host": "monolayer GaTe (GaSe type)", "formula": "GaTe", "defect": "an adatom of Sb", "symbol": "Sb_ad", "series": ["Adatoms on monolayer GaTe, with what is put in changing", "Monolayers with Sb as an adatom, with the host changing"], "method": "Plane-wave PAW DFT in our DFT code, on a free-standing monolayer that repeats only in its plane, with no symmetry and no vibrations. r²SCAN+rVV10 made 100 rough relaxations in a cell of 36 sites at one k-point, from different sites, remade bonds, random moves and net spins, and from the lowest neutral shapes among 120 relaxations in a learned potential. The search had no starts from the learned potential PET-MAD. In 3,051 other cases its starts gave a neutral form over 0.1 eV (4% of a typical gap) below the other first starts' in 1.0%, and such a form of another defect in 2.4%. That test covered only neutral states. r²SCAN+rVV10 relaxed the lowest few at each charge in the main cell of 144 sites at Γ, and HSE06, which has no dispersion here, relaxed the lowest few of those, and each charge's shape at the next. r²SCAN+rVV10 also tried HSE06's lowest. rev-vdW-DF2 relaxed only r²SCAN+rVV10's lowest, or failing that HSE06's. Each of these three functionals has its own lattice, which is held. Forces were brought under 0.025 eV/Å. The charges from −2 to +2 were tried. The screened hybrid is a single point on HSE06's structure. It is r²SCAN with a share of exact exchange that follows the sheet's calculated screening, from 11% at short range to 100% at long range. Spin–orbit coupling is only in the values that name it, which are single points with any moment along the normal. Each listed charge's lowest state in the main cell was tested by our DFT code's search for lower electronic states. A charged cell is corrected to a lone defect by our own form of the dielectric-slab correction (after Komsa and others, Phys. Rev. X 4, 031044), with r²SCAN+rVV10's static polarisabilities and the far atoms' potentials.", "lab_check_and_known_error": "This kind missed its lab check for levels, sites and ionisation energies, and passed it for the type of doping. The levels were measured by tunnelling in Mo and W dichalcogenides on substrates, while these sheets are free, and are themselves uncertain by 0.1 to 0.35 eV. With spin–orbit shifts added, HSE06's one-electron levels missed 21 measured depths by 0.30 eV on average (14% of the gap, against a mark of 10%), mostly by being shallower, and ordered 87% of clearly different pairs rightly. Its charge transition levels missed 12 by 0.29 eV (15%), the screened hybrid's by 0.27 (14%), and both ordered only 55% rightly. HSE06 had the measured type of doping in 24 of 26 cases, and the site, shape or spin in 10 of 14, some of them measured on thicker crystals, and two hosts' ionisation energies missed by 3% on average. Before doubtful measurements were set aside those were 25 of 29, 10 of 15 and, for three hosts, 6%. No formation energy was checked against a measurement. In r²SCAN+rVV10, and mostly in Mo and W dichalcogenides, a cell about twice as large moved formation energies and levels by 0.02 eV on average (under 1% of the mean energy or gap), though a shallow carrier's can move by 0.2. In that functional VASP repeated 49 formation energies to 0.02 eV on average (0.7% of their mean size), and 99 levels to under 0.01 eV (0.3% of the gap). In 59 cases from across this kind, a search with three times the starts found an HSE06 state that was over 0.1 eV lower (4% of a typical gap) at 10 of 195 charges, by up to 0.85 eV, though at none in a Mo or W dichalcogenide.", "definitions": "A defect counts as named while its guests stay near their sites and no other atom leaves its own by most of a bond. Other defects of the same atoms, such as swaps, weren't searched in full. Charge transition levels are thermodynamic, between the lowest shapes and spins found at each charge, and include the weakly screened energy of charging a sheet in vacuum. Of the band gaps, only the screened hybrid's and G₀W₀'s have that energy too, so a level just beyond another method's edge (a negative depth) can be inside a free sheet's gap. The screened hybrid's depths can be a few tenths of an eV too large, as its gap is mostly wider than G₀W₀'s and lacks spin–orbit coupling. A substrate or a dielectric would narrow the gap, and make donors and acceptors shallower. A carrier spreads over the cell if its mean weight on the outer half of the atoms is over 60% of that on all. A charge that is only such a carrier isn't counted, and a method that doesn't hold a charge has no value for its levels. A defect that is positive at mid-gap acts as a donor, and one that is negative as an acceptor, while a neutral one may still be a deep trap. There two charges are given where a level lies within 0.1 eV, and a neutral defect's spread carrier counts as given up. The screening length is 2π times the in-plane polarisability. One-electron levels are Kohn–Sham eigenvalues above that method's valence band, aligned by the far atoms with no charge correction. They're among the ten bands on either side of the last filled one, less those that spread over the cell. Without spin or spin–orbit coupling each holds two electrons. HSE06's solid reservoirs have r²SCAN+rVV10's cells, which are scaled to its own minimum unless they hold layers, chains or molecules. In a limit that is rich in one of the host's elements, the monolayer sets the other's, and no further compound is considered. A method in which the monolayer is unstable against its elements has no such limits. Heights count from the bent sheet, and nearest atoms are in Å from the defect's middle, with z along the normal. Moments are Hirshfeld's. A small v is a vacancy.", "notes": ["Sb_ad(0) has its shortest bond at 3.70 Å in r²SCAN+rVV10, which has dispersion, against HSE06's 3.99.", "In HSE06 the level to the charge +2 lies well inside the valence band, and isn't listed.", "At the charge -2, HSE06 didn't hold a further electron at the defect."], "host_values": {"lattice_constants_Å": {"HSE06": [4.091], "r²SCAN+rVV10": [4.064], "rev-vdW-DF2": [4.107]}, "bonds_in_HSE06_Å": {"Ga–Ga": [2.45], "Ga–Te": [2.67]}, "band_gap_eV": {"HSE06": 2.17, "screened hybrid": 2.83, "r²SCAN+rVV10": 1.85, "rev-vdW-DF2": 1.45, "r²SCAN+rVV10 with spin–orbit coupling": 1.71, "G₀W₀ from r²SCAN, on HSE06's structure": 2.87}, "valence_band_from_the_vacuum_eV": {"HSE06": -5.73, "screened hybrid": -6.09, "r²SCAN+rVV10": -5.54, "rev-vdW-DF2": -5.5, "r²SCAN+rVV10 with spin–orbit coupling": -5.41}, "static_screening_length_in_r²SCAN+rVV10_Å": 44.5, "carriers_trapped_by_the_perfect_sheet": {"about": "In the same cells and methods, the sheet with no defect was searched for a pair of holes or of electrons that traps itself, from joined atoms and broken bonds, and in HSE06 for a single carrier, from a few distortions. A positive depth means that they are lower trapped than in the band, and a negative one that the state is metastable. No barrier to trapping was calculated, and none of this was checked against a measurement.", "states": [{"carriers": "a hole", "structure_in_HSE06": "No bond is made or broken. The largest moment is 0.07 μB, on Te.", "transition": "(+1/0)", "above_the_valence_band_eV": {"HSE06": -0.29, "screened hybrid": 0.07}}]}, "formation_energy_eV_per_formula_unit": {"HSE06": -0.93, "r²SCAN+rVV10": -0.72, "rev-vdW-DF2": -0.58}}, "formation_energy_when_neutral_eV": {"from solid Sb (R-3m)": {"HSE06": 2.43, "r²SCAN+rVV10": 2.52, "rev-vdW-DF2": 2.56}}, "energy_released_as_the_free_neutral_atom_joins_the_sheet_eV": {"HSE06": 0.07, "r²SCAN+rVV10": 0.27, "rev-vdW-DF2": 0.36}, "charge_with_the_Fermi_level_at_mid_gap": {"HSE06": "0", "screened hybrid": "0", "r²SCAN+rVV10": "0", "rev-vdW-DF2": "0"}, "charges_stable_within_the_gap": {"HSE06": [1, 0], "screened hybrid": [1, 0, -1]}, "charge_transition_levels": [{"transition": "(+1/0)", "from_the_vacuum_eV": {"HSE06": -4.88, "screened hybrid": -4.92, "r²SCAN+rVV10": -4.85, "rev-vdW-DF2": -4.88, "r²SCAN+rVV10 with spin–orbit coupling": -4.88}, "above_the_valence_band_eV": {"HSE06": 0.84, "screened hybrid": 1.17, "r²SCAN+rVV10": 0.69, "rev-vdW-DF2": 0.62, "r²SCAN+rVV10 with spin–orbit coupling": 0.53}, "below_the_conduction_band_eV": {"HSE06": 1.33, "screened hybrid": 1.67, "r²SCAN+rVV10": 1.16, "rev-vdW-DF2": 0.83, "r²SCAN+rVV10 with spin–orbit coupling": 1.18}}, {"transition": "(0/-1)", "from_the_vacuum_eV": {"HSE06": -3.47, "screened hybrid": -3.48, "r²SCAN+rVV10": -3.63, "rev-vdW-DF2": -4.05, "r²SCAN+rVV10 with spin–orbit coupling": -3.62}, "above_the_valence_band_eV": {"HSE06": 2.26, "screened hybrid": 2.61, "r²SCAN+rVV10": 1.9, "rev-vdW-DF2": 1.45, "r²SCAN+rVV10 with spin–orbit coupling": 1.79}, "below_the_conduction_band_eV": {"HSE06": -0.08, "screened hybrid": 0.22, "r²SCAN+rVV10": -0.06, "rev-vdW-DF2": 0.0, "r²SCAN+rVV10 with spin–orbit coupling": -0.08}}], "agreement_of_the_methods": "HSE06, r²SCAN+rVV10 and rev-vdW-DF2 agree on the sign of the formation energy from the elements, and span 0.13 eV, or 5% of the largest. HSE06, screened hybrid, r²SCAN+rVV10 and rev-vdW-DF2 agree on its charge at mid-gap. From the vacuum, the 4 functionals' (+1/0) levels span 0.07 eV, or 3% of HSE06's gap. From the vacuum, the 4 functionals' (0/-1) levels span 0.58 eV, or 27% of HSE06's gap.", "states": [{"charge": 1, "method": "HSE06", "net_spin_μB": 2, "structure": "One Sb lies 2.43 Å beyond the sheet's outer plane of atoms, in line with a site of Te along the normal, with 1 Te at 2.77 Å.", "largest_moments_μB": ["Sb 1.77", "Te 0.06"], "Bader_charges_e": ["Sb +0.35"], "one_electron_levels_in_the_gap_eV": {"HSE06": ["2.04: up, empty, 41% on Te, 40% on Ga, 19% on Sb", "1.31 (×2): down, empty, 76% on Sb, 14% on Te, 10% on Ga"], "r²SCAN+rVV10 with spin–orbit coupling": ["0.68: empty", "1.03: empty", "1.60: empty"]}, "charge_correction_eV": 0.72, "nearest_atoms": ["Sb 0.00 0.00 4.85", "Te 0.00 0.00 2.08", "Ga 2.25 1.30 1.15", "Ga -2.25 1.30 1.15", "Ga 0.00 -2.60 1.15"], "next_states_found": [{"higher_by_eV": {"HSE06": 0.13}, "net_spin_μB": 0, "structure": "One Sb lies 1.92 Å beyond the sheet's outer plane of atoms, bridging two atoms, with 2 Te at 2.84 Å."}]}, {"charge": 0, "method": "HSE06", "net_spin_μB": 3, "structure": "One Sb lies 3.21 Å beyond the sheet's outer plane of atoms, in a hollow, with 3 Te at 3.99 Å. No covalent bond's length joins the Sb to the sheet.", "largest_moments_μB": ["Sb 2.72", "Te 0.05", "Te 0.05", "Te 0.05"], "Bader_charges_e": ["Sb +0.01"], "one_electron_levels_in_the_gap_eV": {"HSE06": ["0.21: up, filled, 39% on Sb, 39% on Te, 22% on Ga"], "r²SCAN+rVV10 with spin–orbit coupling": ["0.14: filled", "0.24: filled", "1.62: empty"]}, "nearest_atoms": ["Sb 0.00 0.00 5.69", "Te 2.05 1.19 2.49", "Te 0.00 -2.37 2.49", "Te -2.06 1.19 2.49", "Ga 2.04 -1.18 1.24", "Ga 0.00 2.36 1.24", "Ga -2.05 -1.18 1.24"], "next_states_found": [{"higher_by_eV": {"HSE06": 0.01}, "net_spin_μB": 3, "structure": "One Sb lies 3.40 Å beyond the sheet's outer plane of atoms, in line with a site of Ga along the normal, with 3 Te at 4.14 Å. No covalent bond's length joins the Sb to the sheet."}, {"higher_by_eV": {"HSE06": 0.13}, "net_spin_μB": 1, "structure": "One Sb lies 2.46 Å beyond the sheet's outer plane of atoms, leaning from its nearest atom, with 1 Te at 2.73 Å."}]}, {"charge": -1, "method": "HSE06", "net_spin_μB": 2, "structure": "One Sb lies 2.44 Å beyond the sheet's outer plane of atoms, in a hollow, with 3 Te at 3.32 Å.", "largest_moments_μB": ["Sb 1.66", "Te 0.06", "Te 0.06", "Te 0.06"], "Bader_charges_e": ["Sb -0.19"], "one_electron_levels_in_the_gap_eV": {"HSE06": ["0.79 (×2): up, filled, 64% on Sb, 20% on Te, 16% on Ga", "1.15: up, filled, 49% on Sb, 26% on Te, 25% on Ga", "1.66: down, filled, 37% on Sb, 33% on Te, 30% on Ga"], "r²SCAN+rVV10 with spin–orbit coupling": ["0.47: filled", "0.77: filled", "0.89: filled", "1.32: filled"]}, "charge_correction_eV": 0.7, "nearest_atoms": ["Sb 0.00 0.00 5.02", "Te 0.00 -2.33 2.67", "Te 2.03 1.18 2.67", "Te -2.03 1.18 2.67", "Ga 2.02 -1.16 1.36", "Ga -2.02 -1.15 1.36", "Ga 0.00 2.34 1.36"], "next_states_found": [{"higher_by_eV": {"HSE06": 0.06}, "net_spin_μB": 0, "structure": "One Sb lies 2.18 Å beyond the sheet's outer plane of atoms, leaning from its nearest atom, with 1 Te at 2.72 Å."}]}], "lowest_neutral_shapes_of_the_search": [{"method": "r²SCAN+rVV10, roughly, in the small cell", "above_the_lowest_eV": 0.0, "net_spin_μB": 1, "structure": "One Sb lies 2.43 Å beyond the sheet's outer plane of atoms, leaning from its nearest atom, with 1 Te at 2.73 Å."}, {"method": "r²SCAN+rVV10, roughly, in the small cell", "above_the_lowest_eV": 0.01, "net_spin_μB": 3, "structure": "One Sb lies 3.16 Å beyond the sheet's outer plane of atoms, in line with a site of Ga along the normal, with 3 Te at 3.90 (×2) and 4.02 Å. No covalent bond's length joins the Sb to the sheet."}], "run_times": ["r²SCAN+rVV10 single point in our DFT code (36 atoms): 15 s on 4 vCPUs (AMD EPYC).", "r²SCAN+rVV10 rough relaxations of the search, up to eight in turn, in our DFT code, 21 runs (37 atoms): 42 to 7,922 s each on 4 vCPUs (AMD EPYC 9755).", "relaxations with a learned potential, and not DFT (37 atoms): 5 s on one shared H100.", "r²SCAN+rVV10 single point in our DFT code, 6 runs (144 to 145 atoms): 76 to 458 s each on 16 vCPUs (AMD EPYC, AMD EPYC 9755).", "r²SCAN+rVV10 relaxation in our DFT code, 6 runs (145 atoms): 183 to 1,635 s each on 16 vCPUs (AMD EPYC 9755, Intel Xeon 6975P-C).", "r²SCAN+rVV10 relaxation in our DFT code, in which at least one calculation stopped for want of memory, 4 runs (145 atoms): 385 to 691 s each on 16 vCPUs (AMD EPYC 9755, Intel Xeon 6975P-C).", "r²SCAN+rVV10 relaxation in our DFT code, 4 runs (145 atoms): 18 to 26 s each on one H100.", "HSE06 single point in our DFT code (144 atoms): 19 s on one H200.", "HSE06 relaxation in our DFT code, 16 runs (145 atoms): 14 to 56 s each on one H100.", "HSE06 search for a lower electronic state in our DFT code, 7 runs (145 atoms): 47 to 77 s each on one H100.", "r²SCAN+rVV10 search for a lower electronic state in our DFT code, 5 runs (145 atoms): 837 to 989 s each on 16 vCPUs (AMD EPYC 9755).", "screened hybrid single point in our DFT code (144 atoms): 62 s on one H200.", "screened hybrid single point with a search for a lower electronic state in our DFT code, 4 runs (145 atoms): 169 to 195 s each on one H100.", "rev-vdW-DF2 single point in our DFT code (144 atoms): 58 s on 16 vCPUs (AMD EPYC).", "rev-vdW-DF2 relaxation with a search for a lower electronic state in our DFT code, 4 runs (145 atoms): 480 to 676 s each on 16 vCPUs (AMD EPYC 9755, Intel Xeon 6975P-C).", "r²SCAN+rVV10 spin–orbit single point in our DFT code (144 atoms): 23 s on one H200.", "r²SCAN+rVV10 spin–orbit single point with a search for a lower electronic state in our DFT code, 4 runs (145 atoms): 59 to 83 s each on one H100.", "r²SCAN+rVV10 search for a lower electronic state in our DFT code, in which at least one calculation stopped for want of memory, 2 runs (145 atoms): 359 to 450 s each on 16 vCPUs (AMD EPYC 9755).", "r²SCAN+rVV10 search for a lower electronic state in our DFT code, 2 runs (145 atoms): 29 to 34 s each on one H100."]}